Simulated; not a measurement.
{"conductor": "NiSi (MnP type)", "space_group": "Pnma (62)", "shape": "a free-standing wire along [001]", "atoms_in_the_bare_cut's_repeat": "Ni29Si29", "nominal_diameter_nm_at_r²SCAN's_lattice": 1.26, "series": ["The wires of NiSi (MnP type) along [001]", "Conductors' bare wires of about 1.25 nm in diameter"], "about": "The ballistic conductance counts the channels that are open along the current, with the atoms at rest. It's the most that this perfect periodic structure could pass, with ideal contacts, and isn't a resistivity: a real line conducts far less once it's longer than a mean free path, and roughness can scatter its surface's states most.", "method": "Plane-wave PAW DFT in VASP, in r²SCAN, PBEsol and RPBE, at 450 eV, with the datasets Si and Ni, about 11 Å of vacuum and no dipole correction. The structure is r²SCAN's, and in PBEsol and RPBE it's scaled evenly to that method's own bulk volume, without being relaxed again. The self-consistent run, which gives the work function, has a Gaussian smearing of 0.06 eV, and k-points that span 60 Å or more. In its fixed potential we took the bands and their slopes at 36 k-points in r²SCAN, on a mesh that is 3 times as fine near the Fermi level. Our own script then continued each level linearly across its cell of that mesh, found the chemical potential at 300 K, and averaged the number of open channels over the electrons' energies. The bulk's values are calculated likewise, along the same direction. The nominal diameter and cross-section are those of a cylinder that holds the conductor's atoms at the bulk's mean volume for an atom. The excess energy is at 0 K, over as much of the bulk crystal as its atoms make. 1 fΩ m² is 10⁻¹⁵ Ω m², and one quantum is 77.5 µS.", "structure_found_by": "Of the round cuts of about this diameter through the crystal, we took the one that breaks the fewest bonds for its girth and keeps near the formula, by a count of bonds and not by DFT. It keeps r²SCAN's bulk lattice along its axis, in the shortest repeat. PBEsol relaxed all its atoms, both as cut and from a shaken start with no symmetry. The shaken one ended no lower, to within 15 meV, so r²SCAN then relaxed the other. Longer repeats and other packings weren't searched, so it needn't be the lowest form, and a real wire might reconstruct or break up. r²SCAN's relaxation has 0.1 eV of smearing, and k-points that span 40 Å or more. With those it also tried a start with parallel moments and one with mixed signs. No moment of 0.1 μB stayed that lowers the cell by 3 meV, so the final runs start with no spin.", "tests": "Our sums gave free electrons' exact conductance within 1% in one, two and three dimensions, but they can miscount at a node or a small gap, usually upwards, unless the mesh there is very fine. Several metals' bulk conductances are within about 1% of those that a second code, our DFT code, gave by another method, and CoSi's and CuAl2's within 3%. A finer mesh moved most tested bulks' by at most about 1%. In six wires, of Cu, Ru, Mo, NiAl, CoSi and NbAs, a cutoff of 600 eV, 5 Å more vacuum or denser k-points in the self-consistent run moved r²SCAN's conductance by at most 1.3%, its excess energy by 0.2% and its work function by 0.09 eV (2%). Two other settings matter more. ", "lab_check": "The conductance hasn't been checked against measurements. The work functions missed our check, on 24 clean faces of ten elements, in films of 1.5 nm or more, against Derry, Kern and Worth's recommended values (as arXiv:1902.07811 quotes them). On average r²SCAN's were 0.28 eV (5.9%) off, PBEsol's 0.20 eV (4.2%) and RPBE's 0.41 eV (8.7%), mostly too low, where our mark was 5%. Their changes between faces were 38 to 43% off, against a mark of 35%, though about 89% had the right sign.", "doubts": ["Some of these results are doubtful; see the notes after them."], "results": {"r²SCAN": {"ballistic_conductance_along": {"[001]": {"in_quanta_of_2e2_over_h": 5.01, "per_area_of_the_cross_section_per_fOhm_m2": 0.314, "the_bulk's_per_fOhm_m2": 0.502, "over_the_bulk's": 0.624, "quanta_with_the_chemical_potential_shifted_by_eV": {"-0.2": 4.02, "-0.1": 4.5, "+0.1": 5.55, "+0.2": 4.94}, "conductivity_over_the_bulk's_if_all_states_had_one_lifetime": 0.228}}, "density_of_states_at_the_chemical_potential_per_eV_and_atom_of_the_conductor": 0.364, "the_bulk's_density_of_states": 0.248, "work_function_eV": 4.59, "excess_energy_eV_per_atom": 0.482, "excess_energy_per_nominal_surface_J_m2": 2.04}, "PBEsol": {"lengths_scaled_by": 0.9976, "ballistic_conductance_along": {"[001]": {"in_quanta_of_2e2_over_h": 5.1, "per_area_of_the_cross_section_per_fOhm_m2": 0.321, "the_bulk's_per_fOhm_m2": 0.511, "over_the_bulk's": 0.628, "quanta_with_the_chemical_potential_shifted_by_eV": {"-0.2": 3.69, "-0.1": 4.55, "+0.1": 5.82, "+0.2": 5.05}, "conductivity_over_the_bulk's_if_all_states_had_one_lifetime": 0.224}}, "density_of_states_at_the_chemical_potential_per_eV_and_atom_of_the_conductor": 0.392, "the_bulk's_density_of_states": 0.258, "work_function_eV": 4.61, "excess_energy_eV_per_atom": 0.509, "excess_energy_per_nominal_surface_J_m2": 2.16}, "RPBE": {"lengths_scaled_by": 1.0158, "ballistic_conductance_along": {"[001]": {"in_quanta_of_2e2_over_h": 5.33, "per_area_of_the_cross_section_per_fOhm_m2": 0.323, "the_bulk's_per_fOhm_m2": 0.49, "over_the_bulk's": 0.66, "quanta_with_the_chemical_potential_shifted_by_eV": {"-0.2": 3.61, "-0.1": 4.28, "+0.1": 5.62, "+0.2": 5.31}, "conductivity_over_the_bulk's_if_all_states_had_one_lifetime": 0.231}}, "density_of_states_at_the_chemical_potential_per_eV_and_atom_of_the_conductor": 0.431, "the_bulk's_density_of_states": 0.276, "work_function_eV": 4.44, "excess_energy_eV_per_atom": 0.398, "excess_energy_per_nominal_surface_J_m2": 1.63}}, "agreement_on_the_conductance_per_area": {"[001]": {"range_across_methods_as_percent_of_their_mean": 3, "it_is": "below the bulk's in every method"}}, "inside_the_wire": {"about": "In r²SCAN. The shares of the conductance along [001] weigh each state by its projections on the atoms' spheres, which favour d orbitals.", "a_bond_joins_atoms_of_the_ideal_cut_within_A": 2.72, "percent_of_the_bulk's_bonds_lost": 19, "mean_change_in_a_bond's_length_percent": -0.3, "widest_distance_across_between_nuclei_A": 11.8, "percent_of_atoms_that_lost_a_bond": 53, "percent_of_the_conductance_on_those": 61}, "structure_in_r²SCAN": {"repeat_A": [[5.5713, 0.0, 0.0]], "currents'_directions": {"[001]": [1.0, 0.0, 0.0]}, "atoms_A": [["Ni", 3.838, 5.825, 9.491], ["Si", 2.314, 5.825, 11.152], ["Si", 0.42, 5.825, 8.762], ["Ni", 1.705, 4.086, 9.601], ["Si", 5.092, 4.08, 10.402], ["Ni", 1.705, 7.564, 9.601], ["Si", 5.092, 7.57, 10.402], ["Ni", 4.596, 5.825, 11.927], ["Si", 3.16, 4.254, 7.917], ["Ni", 1.084, 4.114, 12.07], ["Si", 3.16, 7.395, 7.917], ["Ni", 1.084, 7.536, 12.07], ["Ni", 4.486, 5.824, 6.963], ["Ni", 3.878, 2.443, 9.359], ["Ni", 0.998, 4.415, 7.127], ["Si", 2.456, 2.455, 11.168], ["Si", 0.476, 2.428, 8.333], ["Si", 3.305, 4.29, 12.944], ["Ni", 0.997, 7.235, 7.127], ["Si", 3.306, 7.36, 12.944], ["Ni", 3.878, 9.207, 9.359], ["Ni", 4.51, 2.564, 12.055], ["Si", 0.482, 5.825, 13.674], ["Si", 2.456, 9.195, 11.168], ["Si", 0.476, 9.222, 8.333], ["Si", 2.388, 5.825, 6.026], ["Ni", 4.51, 9.086, 12.054], ["Ni", 4.463, 2.837, 6.868], ["Ni", 3.805, 5.825, 14.659], ["Ni", 4.463, 8.813, 6.868], ["Ni", 1.797, 1.122, 9.509], ["Si", 5.332, 1.091, 10.43], ["Si", 5.218, 4.198, 5.222], ["Si", 0.243, 2.558, 13.932], ["Ni", 1.747, 4.128, 14.525], ["Si", 3.04, 3.036, 5.129], ["Si", 5.218, 7.451, 5.222], ["Ni", 1.747, 7.522, 14.524], ["Si", 2.703, 1.547, 7.44], ["Ni", 0.995, 1.264, 12.266], ["Si", 0.243, 9.092, 13.931], ["Ni", 1.797, 10.528, 9.508], ["Si", 5.332, 10.559, 10.429], ["Si", 3.039, 8.615, 5.13], ["Ni", 3.948, 3.174, 14.878], ["Ni", 1.143, 2.328, 5.975], ["Ni", 3.891, 5.824, 4.428], ["Si", 2.606, 1.893, 13.693], ["Ni", 1.655, 4.552, 4.372], ["Si", 2.703, 10.103, 7.44], ["Ni", 0.995, 10.386, 12.265], ["Si", 5.436, 4.546, 15.778], ["Ni", 1.655, 7.099, 4.373], ["Ni", 3.948, 8.476, 14.878], ["Si", 5.436, 7.105, 15.778], ["Ni", 1.142, 9.323, 5.976], ["Si", 2.606, 9.757, 13.693], ["Si", 1.956, 5.826, 16.109]]}, "notes_on_the_results": {"doubts": ["An atom moved by 1.8 Å from the ideal cut, so this has partly rebuilt itself, and may no longer have the named faces or the crystal's packing."]}, "run_times": ["r²SCAN relaxation of a bulk crystal, in VASP, 2 runs (8 atoms): 88 to 351 s each on 16 vCPUs (AMD EPYC).", "r²SCAN bands of a bulk crystal, in VASP (8 atoms): 718 s on 32 vCPUs (AMD EPYC).", "PBEsol relaxation of a bulk crystal, in VASP, which ended unfinished (8 atoms): 273 s on 16 vCPUs (AMD EPYC).", "PBEsol relaxation of a bulk crystal, in VASP (8 atoms): 122 s on 16 vCPUs (AMD EPYC).", "PBEsol bands of a bulk crystal, in VASP (8 atoms): 364 s on 32 vCPUs (AMD EPYC).", "RPBE relaxation of a bulk crystal, in VASP, which ended unfinished (8 atoms): 314 s on 16 vCPUs (AMD EPYC).", "RPBE relaxation of a bulk crystal, in VASP (8 atoms): 87 s on 16 vCPUs (AMD EPYC).", "RPBE bands of a bulk crystal, in VASP (8 atoms): 421 s on 32 vCPUs (AMD EPYC).", "PBEsol relaxation of a wire, in VASP, which ended unfinished, 4 runs (58 atoms): 4,906 to 6,524 s each on 32 vCPUs (AMD EPYC).", "PBEsol relaxation of a wire, in VASP, 2 runs (58 atoms): 3,994 to 4,641 s each on 32 vCPUs (AMD EPYC).", "r²SCAN relaxation of a wire, in VASP (58 atoms): 2,407 s on 32 vCPUs (AMD EPYC).", "r²SCAN single point of a wire, in VASP, 2 runs (58 atoms): 2,268 to 4,337 s each on 32 vCPUs (AMD EPYC, Intel Xeon).", "r²SCAN bands of a wire, in VASP (58 atoms): 4,005 s on 32 vCPUs (AMD EPYC).", "r²SCAN single point of a bulk crystal, in VASP (8 atoms): 323 s on 16 vCPUs (AMD EPYC).", "PBEsol bands of a wire, in VASP (58 atoms): 8,300 s on 32 vCPUs (Intel Xeon).", "PBEsol single point of a bulk crystal, in VASP (8 atoms): 138 s on 16 vCPUs (AMD EPYC).", "RPBE bands of a wire, in VASP (58 atoms): 4,686 s on 32 vCPUs (AMD EPYC).", "RPBE single point of a bulk crystal, in VASP (8 atoms): 141 s on 16 vCPUs (AMD EPYC)."]}